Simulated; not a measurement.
{"material": "amorphous SiO₂/largely crystalline HfO₂ with an oxide layer of 75% Nb and 25% La", "family": "dipole layers between amorphous silica and largely crystalline hafnia", "design": {"dopant": "Nb", "codopant": "La", "share": 25}, "added_cations_1e14_per_cm2": {"La": 1.81, "Nb": 5.44}, "method": "Learned potentials made this structure. NEP89 quenched the two films, and PET-MAD relaxed them, and then, with every mass set to 25 u, melted the middle of the stack at 5000 K, held it at 3200 K for 4.5 ps, cooled it to 1400 K in 9 ps and then to 100 K, and relaxed it. r²SCAN at 500 eV (PAW, Γ point, dipole correction) then relaxed it for up to 12 steps, towards 0.12 eV/Å. Atoms tagged 0 stayed where the potentials put them, and those tagged 2 moved as one body. The undoped stacks' and crystalline oxides' values were calculated beforehand in the DFT code, with the same PAW files. A threshold shift is the vacuum step of a blank, which is the same stack with a layer of HfO₂, less this stack's.", "check_against_measurements": "This method missed its check: for six elements, differences between mean shifts were 0.32 V off, where 0.25 was allowed and predicting no change gives 0.44. That supports a large change's direction, and not its size. The other quantities are unchecked. No measured shift was compared for Nb.", "limits": "There is no silicon channel, gate metal or fixed charge, and the layer was put at the interface by hand. The potentials have no explicit long-range electrostatics. PET-MAD's energies favour large dipoles more than r²SCAN's do, so it probably exaggerates differences between layers. The slab's free faces can set its gap. The melt's height is fixed by an assumed volume for each oxide, which the added thickness mostly repeats.", "note": "This is one small glass. Its step scatters from glass to glass by 0.6 to 1.2 V, depending on the layer, so only the mean of many is a prediction. A state's shares are as the DFT code divides it among the atoms, and another division would give other shares.", "zero_of_the_shifts": "The blank only adds HfO₂ to HfO₂, which should shift nothing, yet its vacuum step lies 0.26 ± 0.05 V from that of the stack with no layer, for an unknown cause. So the zero of these shifts is unsure by about that much, and those from the blank were mostly more negative than the measured ones. This layer's mean shift is negative from the blank and positive from the stack with no layer, so the calculation doesn't show which way it moves a threshold.", "threshold_shift_of_all_cells_V": {"mean": -0.256, "standard_error": 0.071, "cells": 127, "mean_from_the_stack_with_no_layer": 0.009}, "r2SCAN": {"vacuum_step_hafnia_less_silica_eV": -1.169, "slab_gap_eV": 3.347, "highest_filled_state_shares": {"O": 0.95, "Si": 0.0, "Hf": 0.05, "La": 0.0, "Nb": 0.0}, "lowest_empty_state_shares": {"O": 0.31, "Si": 0.0, "Hf": 0.06, "La": 0.01, "Nb": 0.62}, "threshold_shift_V": -0.22, "largest_force_left_eV_per_angstrom": 0.104, "dopants": {"La": {"effective_coordination_number": 5.16, "oxygen_bond_angstrom": 2.432, "share_of_its_oxygens_on_Si": 0.09, "share_of_its_oxygens_on_Hf": 0.27}, "Nb": {"effective_coordination_number": 4.5, "oxygen_bond_angstrom": 1.908, "share_of_its_oxygens_on_Si": 0.16, "share_of_its_oxygens_on_Hf": 0.48}}, "Si_O_Si_bridges": 45, "oxygens_on_one_Si": 6, "O_O_bonds": 0}, "structure_from_the_learned_potentials": {"cell_angstrom": [10.5, 10.5, 30.0], "elements": "O O O Si O O Si Si O O O O O O Si O O Si Si O O O Si O O Si Si Si Si O O O Si Si O O O O O O O O O Si O Si O O O O O O Si Si Si O Si O Si O Si O O Si O Si Si O O O O O O O Hf O O O Hf O O O Hf O O O O Hf Hf Hf O Hf Hf Hf O Hf Hf O Hf O Hf Hf O O O Hf Hf O O O O O Hf O O O Hf O O O Hf Hf O Hf O Hf Hf O O O O O O O O O Hf O O O O O O O O O La O O Nb O O O Nb Nb O Nb O O O O O O O La O O Nb O Nb", "tags": "00101011101100111000011000001111010101111000110011001100011111110000110021212221121112122211212111211121221221111212221222212111111222112222121211111111111111111111111111", "positions_angstrom": [[1.993, 1.491, 9.09], [4.124, 2.274, 7.693], [0.155, 4.228, 16.753], [9.264, 4.665, 6.168], [8.728, 9.073, 10.488], [5.684, 2.677, 5.661], [4.41, 9.749, 9.78], [3.802, 3.697, 11.505], [8.074, 1.026, 10.377], [8.797, 4.752, 7.723], [6.736, 9.038, 12.215], [1.081, 5.722, 9.842], [2.145, 7.383, 8.153], [10.11, 0.345, 8.845], [6.523, 5.091, 11.004], [1.435, 9.513, 12.58], [3.627, 3.345, 9.951], [0.971, 0.713, 8.082], [4.201, 2.12, 6.087], [4.209, 0.537, 5.725], [8.827, 8.846, 6.178], [4.12, 2.404, 12.448], [8.684, 10.347, 9.44], [0.707, 1.694, 6.799], [6.186, 9.282, 6.158], [2.077, 8.446, 6.92], [9.853, 7.606, 6.488], [4.667, 9.713, 6.546], [5.1, 1.066, 12.397], [1.687, 6.29, 18.493], [7.726, 4.549, 11.929], [6.659, 4.599, 9.454], [0.854, 7.152, 9.117], [9.153, 3.928, 11.49], [7.365, 2.613, 7.792], [5.087, 4.672, 11.568], [4.688, 10.034, 8.134], [4.534, 7.586, 12.426], [1.869, 6.972, 11.992], [0.685, 8.304, 10.229], [4.898, 0.218, 13.79], [10.065, 7.369, 8.114], [2.804, 2.816, 5.514], [7.881, 3.848, 8.71], [3.01, 9.174, 10.406], [8.155, 1.333, 11.972], [1.689, 9.894, 7.525], [1.978, 3.761, 7.791], [10.383, 4.891, 11.925], [6.7, 6.673, 11.13], [3.549, 8.567, 6.245], [7.71, 10.076, 8.181], [4.583, 6.943, 13.923], [1.32, 5.53, 11.45], [2.926, 2.761, 8.66], [8.186, 3.61, 5.495], [1.425, 3.113, 6.406], [5.413, 8.505, 10.015], [8.365, 9.061, 12.075], [6.642, 1.624, 12.448], [5.796, 7.947, 11.46], [9.203, 2.52, 12.308], [4.833, 0.412, 10.891], [1.82, 8.544, 11.377], [9.304, 6.249, 5.752], [7.235, 2.443, 6.17], [7.643, 9.903, 6.571], [7.726, 0.898, 5.879], [8.993, 3.571, 9.905], [2.424, 4.432, 11.913], [0.268, 4.088, 5.835], [0.856, 7.983, 5.936], [8.335, 4.876, 24.452], [6.886, 8.454, 20.589], [1.791, 3.123, 24.076], [0.58, 1.212, 17.077], [8.333, 1.376, 24.448], [0.32, 10.124, 22.691], [9.706, 8.373, 22.977], [8.939, 0.478, 18.653], [6.66, 6.664, 18.813], [0.318, 3.125, 22.689], [5.414, 8.417, 19.17], [1.429, 8.271, 17.025], [9.428, 3.189, 18.83], [3.043, 10.131, 22.493], [4.14, 6.721, 18.869], [1.792, 10.124, 24.078], [1.792, 6.622, 24.072], [7.043, 6.624, 24.08], [0.64, 2.202, 14.665], [2.89, 3.061, 20.36], [4.458, 8.376, 22.975], [2.612, 9.998, 20.438], [3.086, 8.376, 24.444], [8.092, 10.145, 20.335], [8.137, 6.722, 20.34], [9.471, 4.819, 20.815], [7.039, 3.123, 24.077], [4.141, 8.322, 20.849], [8.06, 3.157, 20.358], [0.302, 4.772, 19.114], [0.643, 1.375, 24.504], [4.107, 10.195, 19.132], [3.086, 4.873, 24.443], [9.706, 1.374, 22.977], [0.223, 1.411, 19.146], [5.895, 8.378, 24.505], [5.568, 3.123, 22.687], [4.252, 1.503, 20.842], [6.88, 1.417, 20.371], [4.215, 5.333, 13.975], [5.335, 1.354, 19.033], [3.044, 6.626, 22.489], [4.24, 4.885, 20.788], [5.57, 6.626, 22.69], [4.453, 1.373, 22.977], [0.645, 4.877, 24.502], [0.953, 9.995, 19.103], [8.294, 10.124, 22.494], [7.041, 10.124, 24.077], [9.704, 4.874, 22.977], [8.336, 8.374, 24.45], [5.529, 4.935, 19.161], [0.645, 8.371, 24.503], [2.804, 6.514, 20.402], [3.167, 7.2, 16.99], [6.934, 4.889, 20.61], [8.406, 6.423, 15.761], [1.717, 1.357, 20.59], [6.811, 3.41, 18.518], [8.292, 6.624, 22.494], [0.32, 6.623, 22.683], [5.894, 4.874, 24.502], [9.452, 1.403, 20.87], [6.18, 3.569, 15.48], [4.457, 4.874, 22.973], [5.892, 1.373, 24.503], [3.039, 3.12, 22.49], [3.085, 1.376, 24.452], [1.676, 4.801, 20.62], [8.29, 3.128, 22.493], [1.619, 8.125, 20.344], [5.572, 10.125, 22.684], [9.664, 6.486, 18.942], [6.699, 10.005, 18.546], [0.682, 10.283, 14.546], [8.849, 7.932, 13.135], [3.099, 2.984, 15.808], [1.219, 2.752, 16.276], [8.21, 1.336, 16.264], [1.538, 3.066, 18.713], [4.506, 8.638, 17.168], [0.384, 8.13, 18.609], [4.494, 4.17, 15.431], [9.389, 8.454, 20.747], [7.866, 7.828, 14.871], [6.735, 9.22, 15.899], [2.844, 10.404, 15.6], [4.318, 5.382, 16.805], [9.292, 8.717, 17.897], [5.117, 0.968, 16.862], [3.565, 7.595, 14.992], [9.171, 9.311, 15.472], [8.243, 3.634, 16.625], [6.144, 7.1, 14.353], [8.823, 0.016, 12.698], [8.172, 10.159, 16.967], [4.304, 3.138, 18.864], [4.612, 10.163, 15.714]]}, "structure_after_r2SCAN": {"cell_angstrom": [10.5, 10.5, 30.0], "elements": "O O O Si O O Si Si O O O O O O Si O O Si Si O O O Si O O Si Si Si Si O O O Si Si O O O O O O O O O Si O Si O O O O O O Si Si Si O Si O Si O Si O O Si O Si Si O O O O O O O Hf O O O Hf O O O Hf O O O O Hf Hf Hf O Hf Hf Hf O Hf Hf O Hf O Hf Hf O O O Hf Hf O O O O O Hf O O O Hf O O O Hf Hf O Hf O Hf Hf O O O O O O O O O Hf O O O O O O O O O La O O Nb O O O Nb Nb O Nb O O O O O O O La O O Nb O Nb", "tags": "00101011101100111000011000001111010101111000110011001100011111110000110021212221121112122211212111211121221221111212221222212111111222112222121211111111111111111111111111", "positions_angstrom": [[1.993, 1.491, 9.09], [4.124, 2.274, 7.693], [0.305, 4.539, 16.181], [9.264, 4.665, 6.168], [8.759, 9.073, 10.445], [5.684, 2.677, 5.661], [4.417, 9.761, 9.741], [3.799, 3.77, 11.461], [8.091, 1.04, 10.339], [8.797, 4.752, 7.723], [6.738, 9.092, 12.11], [1.06, 5.728, 9.847], [2.145, 7.383, 8.153], [10.11, 0.345, 8.845], [6.539, 5.122, 10.969], [1.434, 9.56, 12.531], [3.608, 3.409, 9.918], [0.971, 0.713, 8.082], [4.201, 2.12, 6.087], [4.209, 0.537, 5.725], [8.827, 8.846, 6.178], [4.133, 2.458, 12.356], [8.69, 10.351, 9.42], [0.707, 1.694, 6.799], [6.186, 9.282, 6.158], [2.077, 8.446, 6.92], [9.853, 7.606, 6.488], [4.667, 9.713, 6.546], [5.128, 1.154, 12.225], [1.816, 6.636, 18.088], [7.722, 4.566, 11.913], [6.664, 4.61, 9.431], [0.854, 7.152, 9.117], [9.158, 3.955, 11.475], [7.365, 2.613, 7.792], [5.083, 4.74, 11.486], [4.688, 10.034, 8.134], [4.534, 7.628, 12.254], [1.853, 7.007, 11.981], [0.706, 8.329, 10.2], [4.932, 0.233, 13.546], [10.065, 7.369, 8.114], [2.804, 2.816, 5.514], [7.881, 3.848, 8.71], [3.036, 9.194, 10.398], [8.17, 1.361, 11.925], [1.689, 9.894, 7.525], [1.978, 3.761, 7.791], [10.37, 4.927, 11.938], [6.754, 6.703, 11.067], [3.549, 8.567, 6.245], [7.71, 10.076, 8.181], [4.568, 7.038, 13.761], [1.306, 5.562, 11.454], [2.926, 2.761, 8.66], [8.186, 3.61, 5.495], [1.425, 3.113, 6.406], [5.442, 8.527, 9.92], [8.364, 9.085, 12.014], [6.656, 1.72, 12.331], [5.837, 7.975, 11.354], [9.221, 2.538, 12.27], [4.861, 0.489, 10.749], [1.833, 8.573, 11.352], [9.304, 6.249, 5.752], [7.235, 2.443, 6.17], [7.643, 9.903, 6.571], [7.726, 0.898, 5.879], [8.998, 3.586, 9.897], [2.423, 4.479, 11.906], [0.268, 4.088, 5.835], [0.856, 7.983, 5.936], [8.48, 5.266, 23.985], [7.062, 8.853, 20.134], [1.936, 3.513, 23.609], [0.674, 1.572, 16.642], [8.478, 1.766, 23.981], [0.464, 10.514, 22.224], [9.85, 8.763, 22.51], [8.908, 1.181, 18.078], [6.771, 7.073, 18.382], [0.462, 3.515, 22.222], [5.549, 8.801, 18.759], [1.445, 8.684, 16.728], [9.563, 3.654, 18.394], [3.187, 10.521, 22.026], [4.253, 7.122, 18.468], [1.936, 10.514, 23.611], [1.936, 7.012, 23.605], [7.187, 7.013, 23.613], [0.948, 2.425, 14.197], [3.017, 3.458, 19.899], [4.602, 8.766, 22.508], [2.766, 10.466, 19.984], [3.23, 8.766, 23.977], [8.323, 10.493, 19.778], [8.25, 7.097, 19.887], [9.614, 5.245, 20.361], [7.183, 3.513, 23.61], [4.277, 8.737, 20.4], [8.169, 3.5, 19.895], [0.426, 5.184, 18.711], [0.788, 1.765, 24.037], [4.207, 10.586, 18.628], [3.231, 5.263, 23.976], [9.85, 1.764, 22.51], [0.331, 1.86, 18.671], [6.039, 8.768, 24.038], [5.712, 3.513, 22.22], [4.349, 1.838, 20.379], [7.022, 1.762, 19.975], [4.302, 5.421, 13.804], [5.508, 1.746, 18.616], [3.189, 7.015, 22.022], [4.383, 5.282, 20.317], [5.715, 7.016, 22.223], [4.598, 1.763, 22.51], [0.789, 5.267, 24.035], [1.006, 10.444, 18.75], [8.438, 10.514, 22.026], [7.186, 10.514, 23.61], [9.848, 5.264, 22.51], [8.481, 8.764, 23.983], [5.65, 5.309, 18.666], [0.79, 8.761, 24.036], [2.942, 6.885, 19.985], [3.179, 7.516, 16.678], [7.092, 5.26, 20.106], [8.313, 6.448, 15.638], [1.836, 1.798, 20.133], [6.911, 3.683, 18.095], [8.437, 7.014, 22.027], [0.465, 7.013, 22.216], [6.038, 5.264, 24.034], [9.594, 1.769, 20.384], [6.436, 3.777, 15.043], [4.601, 5.264, 22.506], [6.036, 1.763, 24.036], [3.184, 3.51, 22.023], [3.229, 1.766, 23.986], [1.806, 5.185, 20.206], [8.434, 3.518, 22.026], [1.772, 8.531, 19.871], [5.717, 10.515, 22.217], [9.789, 6.914, 18.466], [6.788, 10.414, 18.137], [0.728, 10.512, 14.436], [8.812, 7.927, 13.052], [3.307, 3.256, 15.607], [1.401, 3.078, 15.802], [8.494, 1.45, 15.509], [1.646, 3.488, 18.258], [4.575, 8.923, 16.737], [0.453, 8.564, 18.339], [4.762, 4.368, 15.273], [9.602, 8.78, 20.361], [7.868, 7.913, 14.778], [6.815, 9.498, 15.599], [2.939, 10.736, 15.396], [4.695, 5.671, 16.58], [9.218, 9.332, 17.974], [5.338, 1.399, 16.454], [3.398, 7.609, 14.705], [9.278, 9.276, 15.408], [8.447, 3.748, 16.18], [6.08, 7.301, 14.279], [8.808, 0.035, 12.658], [8.244, 10.491, 16.566], [4.425, 3.509, 18.428], [4.709, 10.493, 15.477]]}, "run_times": ["melt and quench of 2 cells with the learned potential PET-MAD, 64 runs (170 atoms): 2,543 to 5,488 s each on 4 vCPUs (AMD EPYC, Intel Xeon).", "r²SCAN relaxation, 128 runs (170 atoms): 110 to 845 s each on 16 vCPUs (AMD EPYC, Intel Xeon).", "HSE06 single point, 4 runs (170 atoms): 463 to 545 s each on 16 vCPUs (AMD EPYC)."]}